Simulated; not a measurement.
{"material": "amorphous Si₅₅Mg₂₄La₂₁ oxide", "family": "silicate glasses and oxynitrides", "design": {"base": "Si", "second": "Mg", "second_percent": 24, "third": "La", "third_percent": 21, "fourth": null, "fourth_percent": 0, "nitrogen": 0}, "nominal_atomic_percent": {"La": 7.91, "Mg": 9.04, "O": 62.34, "Si": 20.72}, "method": "One cell of this glass, which learned potentials quenched from the melt and DFT then relaxed. One cell's values scatter about the glass's. Springs kept the hot anions from pairing. So fast a quench leaves more disorder than a real glass has, and the composition may really crystallise or unmix. VASP then calculated the cells in r²SCAN+rVV10 at one k-point, without spin. A cell counts as relaxed if no force is over 0.15 eV/Å. A learned potential proposes how the ions follow a strain or a field, and directions in which it slides are pinned. That can leave one cell's modulus a fifth too high. The moduli are Voigt's averages, an upper bound. Neighbours are counted within 1.32 times the cation's usual distance to its three nearest anions, and their means are over the cations. The mean bond length averages each kind of bond's median. The formation energy is from the elements' crystals and molecules, whose runs had their own cutoff and k-meshes, with no correction. The electrons' responses are plain r²SCAN's. The spectrum is of independent electrons on a finer mesh, with the empty bands raised by HSE06's shift. Tauc's line is fitted where α is 30,000 to 200,000 per cm, and no gap is given where it ends well below the cells' lowest transitions. The index is at 633 nm, from ε∞ in a finite field, with that spectrum's dispersion.", "check_against_measurements": {"summary": "Against measurements on dense films and bulk glasses of oxides and oxynitrides, this method's mean error, and its root-mean-square error in a change, were: density 1% low and 5% (45 cases); Young's modulus 18% low and 21% (29 cases); index 1% high and 3% (34 cases); dielectric constant κ 3% low and 37% (76 cases); Tauc gap 13% low and 23% (31 cases, and 1 with no value). Over amorphous materials of all sorts, they were 1% high and 2% for 50 bond lengths, and 1% high and 13% for 53 coordination numbers. No formation energy or thermal conductivity was compared.", "properties": {"density": {"bar": "met", "least_change_taken_as_resolved": "12%"}, "Young's modulus": {"bar": "missed, with an error in a change of 21% (23% among films), against a bar of 11% and 64% for predicting no change", "least_change_taken_as_resolved": "26%"}, "refractive index": {"bar": "missed, with an error in a change of 4.1% among films, against a bar of 3.5% and 19% for predicting no change", "least_change_taken_as_resolved": "7%"}, "dielectric constant κ": {"bar": "missed, with an error in a change of 37% (45% among films), against a bar of 15% and 90% for predicting no change", "least_change_taken_as_resolved": "45%"}, "Tauc gap": {"bar": "missed, with an error in a change of 23%, against a bar of 9% and 39% for predicting no change", "least_change_taken_as_resolved": "26%"}, "mean bond length": {"bar": "missed, with an error in a change of 2.7% among films, against a bar of 2% and 22% for predicting no change", "least_change_taken_as_resolved": "4%"}, "mean coordination number": {"bar": "missed, with an error in a change of 13% (15% among films), against a bar of 10% and 69% for predicting no change", "least_change_taken_as_resolved": "17%"}}}, "atoms_in_the_cell": {"La": 8, "Mg": 9, "O": 63, "Si": 21}, "density_g_per_cm3": 3.482, "youngs_modulus_gpa": 88.092, "mean_coordination": 4.868, "mean_bond_length_angstrom": 2.003, "formation_energy_ev_per_atom": -3.176, "static_dielectric_constant": 8.712, "refractive_index": 1.654, "tauc_gap_ev": 6.527, "bulk_modulus_gpa": 67.339, "shear_modulus_gpa": 34.358, "electronic_dielectric_constant": 2.696, "hse06_gap_between_levels_at_gamma_ev": 5.538, "failures": [], "structure_from_the_learned_potential": {"cubic_cell_side_angstrom": 11.196, "positions_angstrom": {"La": [[1.069, 8.905, 3.896], [5.842, 5.562, 4.039], [3.327, 7.994, 10.198], [8.394, 3.783, 1.115], [6.063, 8.938, 6.013], [9.922, 2.239, 7.742], [10.901, 1.979, 2.969], [3.535, 0.036, 0.618]], "Mg": [[0.156, 5.285, 0.056], [9.256, 9.9, 3.302], [8.238, 10.479, 8.052], [6.961, 2.053, 9.265], [3.43, 3.806, 10.799], [2.81, 1.665, 8.413], [2.484, 9.571, 7.197], [0.841, 4.625, 8.507], [10.975, 5.702, 2.818]], "O": [[10.075, 4.431, 8.553], [5.858, 1.232, 2.518], [6.235, 10.516, 7.826], [6.232, 3.896, 2.195], [0.818, 6.388, 4.276], [7.989, 8.606, 7.404], [10.248, 7.867, 8.379], [10.429, 10.643, 10.876], [2.281, 7.045, 6.272], [8.551, 0.736, 9.529], [5.462, 3.738, 6.633], [5.34, 1.113, 9.549], [3.369, 5.728, 0.246], [7.528, 2.283, 7.394], [1.765, 9.722, 0.379], [9.799, 8.128, 4.024], [7.584, 10.752, 3.834], [1.073, 1.663, 1.212], [4.984, 8.893, 3.487], [11.015, 8.187, 10.83], [3.683, 5.422, 7.615], [9.42, 6.652, 6.282], [4.415, 9.974, 9.893], [4.445, 8.794, 0.925], [4.249, 2.544, 0.91], [3.107, 2.854, 6.505], [2.453, 4.47, 2.347], [1.092, 2.744, 7.861], [5.107, 11.093, 4.654], [2.884, 10.548, 3.02], [5.91, 6.822, 2.196], [9.251, 5.513, 3.972], [2.238, 1.298, 10.2], [0.65, 1.366, 5.954], [1.528, 8.735, 8.803], [4.249, 3.033, 3.578], [1.367, 3.755, 10.588], [8.761, 2.994, 3.363], [1.035, 6.431, 1.448], [4.979, 6.839, 5.8], [7.815, 3.742, 9.834], [9.408, 5.459, 10.879], [0.821, 9.886, 6.084], [9.123, 1.462, 0.954], [8.146, 6.199, 8.585], [3.6, 11.189, 7.768], [10.769, 1.904, 10.161], [0.933, 6.278, 9.529], [10.621, 4.137, 1.767], [1.153, 4.621, 6.368], [9.752, 11.178, 6.877], [7.578, 4.186, 5.432], [10.117, 3.325, 5.53], [3.318, 9.365, 5.355], [10.817, 9.543, 2.004], [4.09, 8.12, 7.839], [7.379, 7.271, 4.732], [3.128, 5.083, 4.752], [10.599, 11.007, 4.265], [6.616, 1.863, 4.971], [3.331, 7.048, 2.597], [1.619, 3.002, 4.423], [3.905, 3.311, 8.925]], "Si": [[6.41, 0.621, 3.948], [4.742, 7.904, 2.197], [1.44, 2.879, 6.198], [4.061, 3.849, 7.434], [8.956, 6.992, 4.771], [6.779, 2.922, 6.156], [2.857, 3.81, 3.755], [0.16, 9.545, 0.473], [0.337, 7.785, 9.334], [11.011, 11.112, 5.849], [3.805, 6.876, 6.882], [1.059, 2.165, 10.875], [1.752, 5.787, 5.401], [4.937, 10.983, 8.723], [2.564, 5.953, 1.626], [9.639, 0.835, 10.764], [5.163, 2.702, 2.211], [8.834, 4.976, 9.444], [8.917, 7.321, 7.68], [3.972, 10.068, 4.081], [8.995, 3.959, 4.614]]}}, "structure_relaxed_by_dft": {"cubic_cell_side_angstrom": 11.177, "positions_angstrom": {"La": [[1.063, 8.865, 3.895], [5.819, 5.529, 4.047], [3.335, 7.991, 10.171], [8.408, 3.753, 1.111], [6.062, 8.937, 5.975], [9.911, 2.244, 7.748], [10.907, 1.954, 2.975], [3.523, 0.039, 0.623]], "Mg": [[0.162, 5.272, 0.051], [9.23, 9.872, 3.291], [8.228, 10.461, 8.032], [6.956, 2.044, 9.242], [3.431, 3.834, 10.793], [2.826, 1.664, 8.397], [2.463, 9.564, 7.183], [0.881, 4.599, 8.518], [10.93, 5.705, 2.796]], "O": [[10.093, 4.439, 8.547], [5.833, 1.207, 2.508], [6.227, 10.493, 7.807], [6.253, 3.873, 2.196], [0.795, 6.352, 4.263], [7.985, 8.59, 7.369], [10.233, 7.833, 8.366], [10.431, 10.617, 10.842], [2.257, 7.039, 6.257], [8.538, 0.721, 9.511], [5.458, 3.742, 6.624], [5.309, 1.153, 9.485], [3.369, 5.758, 0.257], [7.525, 2.263, 7.375], [1.772, 9.686, 0.379], [9.783, 8.1, 4.005], [7.549, 10.708, 3.87], [1.094, 1.658, 1.214], [4.974, 8.919, 3.479], [10.99, 8.159, 10.815], [3.687, 5.436, 7.589], [9.408, 6.616, 6.265], [4.42, 9.983, 9.885], [4.437, 8.789, 0.927], [4.246, 2.551, 0.905], [3.108, 2.85, 6.492], [2.467, 4.475, 2.338], [1.094, 2.724, 7.855], [5.07, 11.103, 4.672], [2.858, 10.557, 3.02], [5.858, 6.792, 2.222], [9.223, 5.492, 3.948], [2.227, 1.28, 10.166], [0.657, 1.349, 5.937], [1.519, 8.731, 8.786], [4.255, 3.037, 3.572], [1.378, 3.75, 10.568], [8.769, 2.962, 3.362], [1.013, 6.425, 1.447], [4.952, 6.859, 5.758], [7.84, 3.71, 9.811], [9.396, 5.456, 10.87], [0.801, 9.846, 6.07], [9.103, 1.43, 0.964], [8.124, 6.179, 8.57], [3.586, 11.168, 7.738], [10.745, 1.912, 10.16], [0.963, 6.266, 9.52], [10.62, 4.117, 1.76], [1.153, 4.601, 6.367], [9.734, 11.168, 6.875], [7.579, 4.178, 5.426], [10.124, 3.327, 5.532], [3.293, 9.346, 5.348], [10.806, 9.531, 2.006], [4.074, 8.13, 7.819], [7.358, 7.25, 4.724], [3.12, 5.078, 4.748], [10.56, 10.982, 4.259], [6.602, 1.876, 4.946], [3.283, 7.081, 2.613], [1.62, 2.99, 4.408], [3.877, 3.341, 8.918]], "Si": [[6.384, 0.615, 3.952], [4.716, 7.905, 2.211], [1.434, 2.863, 6.187], [4.052, 3.859, 7.421], [8.936, 6.966, 4.758], [6.771, 2.917, 6.146], [2.856, 3.806, 3.747], [0.165, 9.516, 0.472], [0.341, 7.764, 9.318], [10.987, 11.089, 5.839], [3.789, 6.889, 6.854], [1.064, 2.16, 10.856], [1.733, 5.771, 5.396], [4.924, 10.974, 8.69], [2.547, 5.968, 1.634], [9.625, 0.819, 10.748], [5.165, 2.693, 2.208], [8.835, 4.968, 9.43], [8.902, 7.295, 7.659], [3.942, 10.074, 4.088], [8.994, 3.944, 4.607]]}}, "run_times": ["melt and quench on the learned potential PET-MAD-S 1.6 (with VASP's single points, to correct its pressure), 6 runs (98 to 101 atoms): 6,302 to 7,683 s each on 4 vCPUs (AMD EPYC).", "r²SCAN+rVV10 relaxation in VASP, 6 runs (98 to 101 atoms): 430 to 1,941 s each on 16 vCPUs (AMD EPYC, Intel Xeon).", "r²SCAN response to a field in VASP, 4 runs (98 to 101 atoms): 2,170 to 2,863 s each on 16 vCPUs (AMD EPYC).", "r²SCAN+rVV10 force constants in VASP, 4 runs (98 to 101 atoms): 563 to 1,253 s each on 16 vCPUs (AMD EPYC, Intel Xeon).", "r²SCAN+rVV10 elastic constants in VASP, 6 runs (98 to 101 atoms): 872 to 1,918 s each on 16 vCPUs (AMD EPYC, Intel Xeon).", "HSE06 levels in VASP, 4 runs (98 to 101 atoms): 125 to 272 s each on 16 vCPUs (AMD EPYC, Intel Xeon).", "r²SCAN optical spectrum in VASP, 4 runs (98 to 101 atoms): 655 to 886 s each on 16 vCPUs (AMD EPYC).", "r²SCAN response to a field in VASP (again, by damped steps, as the Born charges had missed their sum rule), 2 runs (98 to 101 atoms): 2,298 to 2,636 s each on 16 vCPUs (AMD EPYC)."]}